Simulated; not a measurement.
{"formula": "Co13Ga3", "space_group": "Amm2", "property": "relaxed structure and formation energy", "method": {"name": "r²SCAN", "program": "dft", "known_error": "On magnetic metals in our tests, it missed measured formation enthalpies by 0.08 eV per atom and volumes by 2% on average. Its competing phases and elements may have used one too. Put on one zero, their energies agreed within 0.13 meV per atom in nine of ten, but about one magnetic run in fifty ended in another state."}, "notes": ["A learned potential took the relaxation's first steps, and DFT finished it. No distortion of lower symmetry was looked for, except any that an order of spins or orbitals brings, so the crystal may be unstable against one.", "The hull is built from a list of measured and predicted phases of these elements, in the same method. Most of those were relaxed by a learned potential and then loosely by DFT, which in a few left the potential's cell as it was.", "In our tests the cohesive energies of 22 transition metals missed by 0.4 eV per atom on average, and a compound carries its elements' errors in proportion.", "The states at the Fermi level are averaged over about 0.1 eV.", "A label such as Co1 counts that element's sites, in the structure's order.", "The formation energy is relative to ferromagnetic fcc Co (lower in r²SCAN than its usual form) and α-Ga.", "Our list of phases has no other structure of this formula, so none was compared.", "r²SCAN puts the magnetic metals Cr, Fe and Co too low in energy beside many of their compounds, so one that has been made can seem unstable, most of all where that element is among its competing phases. In our tests, the formation energies of CoSb, Co₂P, Zr₂Co, HfCo₂, FeGe, FeSi and Cr₃Si lay about 0.1 to 0.2 eV per atom above measured ones, but those of Pt's alloys with Cr or Fe (CrPt₃, FePt, FePt₃ and Fe₃Pt) lay about as far below.", "r²SCAN can give a metal moments that are too large, or that the real one lacks, and can choose the wrong order."], "structure": {"cell": {"a": 7.211, "b": 6.969, "c": 7.226}, "sites": [["Co", "2a", 0, 0, 0], ["Co", "2a", 0, 0, 0.4825], ["Co", "2b", 0.5, 0, -0.0007], ["Co", "4c", 0.2445, 0, 0.2344], ["Co", "4d", 0, 0.2475, 0.2408], ["Co", "4e", 0.5, 0.2454, 0.7353], ["Co", "8f", 0.2462, 0.2485, 0.4912], ["Ga", "2b", 0.5, 0, 0.4721], ["Ga", "4c", 0.2451, 0, 0.7475]], "relaxed_in": "r²SCAN", "before_relaxation": {"source": "a calculated one from the Alexandria database", "space_group": "Amm2", "cell": {"a": 7.269, "b": 6.867, "c": 7.286}, "sites": [["Co", "2a", 0, 0, 0], ["Co", "2a", 0, 0, 0.475], ["Co", "2b", 0.5, 0, 0.0001], ["Co", "4c", 0.2444, 0, 0.227], ["Co", "4d", 0, 0.2456, 0.2366], ["Co", "4e", 0.5, 0.2416, 0.7314], ["Co", "8f", 0.2453, 0.247, 0.4893], ["Ga", "2b", 0.5, 0, 0.4644], ["Ga", "4c", 0.2429, 0, 0.7468]]}}, "values": {"formation_energy_eV_per_atom": -0.022, "energy_above_hull_meV_per_atom": 49, "cohesive_energy_eV_per_atom": 4.39, "band_gap_eV": 0.0, "states_at_fermi_level_per_eV_per_atom": 0.46, "unenhanced_sommerfeld_coefficient_mJ_per_K2_per_mol_of_atoms": 1.09, "density_g_per_cm3": 8.92, "volume_Å3_per_atom": 11.35, "magnetic_order": "ferromagnetic", "kind_of_order_is_decided_in_this_method": true, "net_moment_μB_per_formula_unit": 21.42, "dimensions_of_bonding": 3, "is_polar": true, "nearest_neighbours_Å": {"Co–Co": 2.45, "Co–Ga": 2.46}, "neighbours": {"Co1, Co2 and Co5": "10 Co at 2.45 to 2.57 Å and 2 Ga at 2.49 to 2.61 Å [cuboctahedron]", "Co3": "10 Co at 2.46 to 2.56 Å and 2 Ga at 2.59 Å [cuboctahedron]", "Co4": "11 Co at 2.45 to 2.56 Å and 1 Ga at 2.52 Å [cuboctahedron]", "Co6": "8 Co at 2.46 to 2.60 Å and 4 Ga (1 at 2.46, 2 at 2.51 and 1 at 2.56 Å) [cuboctahedron]", "Co7": "9 Co at 2.48 to 2.60 Å and 3 Ga (1 at 2.48, 1 at 2.52 and 1 at 2.54 Å) [cuboctahedron]", "Ga1": "10 Co (2 at 2.46, 6 at 2.52 and 2 at 2.56 Å) and 2 Ga at 2.71 Å [cuboctahedron]", "Ga2": "11 Co at 2.48 to 2.61 Å and 1 Ga at 2.71 Å [cuboctahedron]"}, "lowest_mixture_of_other_formulas": [{"formula": "Co", "share_of_atoms": 0.625}, {"formula": "CoGa", "space_group": "Pm-3m", "share_of_atoms": 0.375, "formation_energy_eV_per_atom": -0.189, "structure_is_from": "the Materials Project"}], "energy_above_that_mixture_meV_per_atom": 49}, "notes_on_the_results": {"notes": ["The relaxed crystal is itself among the listed phases, one from Alexandria."]}, "run_times": {"relaxation_and_ground_state": ["The learned potential PET-OMat, first guess at the structure, which DFT may not use (16 atoms): 9 s on 4 vCPUs (Intel Xeon).", "r²SCAN single point, 2 runs (16 atoms): 36 s (256 k-points, light settings) and 48 s (72 k-points, spin-polarised) on 4 vCPUs (AMD EPYC).", "r²SCAN single point, 44 runs (spin-polarised): from 24 s (16 atoms, 256 k-points, light settings) to 1.9 min (32 atoms, 128 k-points, light settings) on 16 vCPUs (AMD EPYC), summing to 40 min.", "r²SCAN relaxation (16 atoms, 216 k-points, spin-polarised, 7 steps): 71 s on 16 vCPUs (AMD EPYC).", "r²SCAN single point, 6 runs (16 atoms, 256 k-points, spin-polarised, light settings): 4.6 to 7.3 min each on 16 vCPUs (AMD EPYC), summing to 39 min.", "r²SCAN relaxation, with its SCF unconverged, 2 runs (16 atoms, 216 k-points, spin-polarised): 4.2 min and 11 min (2 steps) on 16 vCPUs (AMD EPYC).", "r²SCAN relaxation, 2 runs (16 atoms, 216 k-points, spin-polarised, 2 steps): 7.7 to 11 min each on 16 vCPUs (AMD EPYC).", "r²SCAN single point with band energies (16 atoms, 500 k-points, bands at 215 k-points, spin-polarised): 2.1 min on 16 vCPUs (AMD EPYC).", "Together these used 31 vCPU-hours."]}}